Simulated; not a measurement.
{"formula": "BaPtO2", "space_group": "Cmcm", "property": "refractive index and optical absorption", "method": {"name": "r²SCAN by independent particles, moved to HSE06's gap, without excitons, local fields, phonons or spin–orbit coupling", "program": "dft", "known_error": "In our tests on 54 crystals with direct gaps over 1.2 eV, it missed the refractive index measured below the gap by 3% on average, while Abbe numbers were about a quarter too high, and absorption near the edge was often only half the measured."}, "notes": ["If p, d or f levels of Pt form a band edge, spin–orbit coupling mixes them, which can shrink the spread between polarisations.", "The onsets share the error of HSE06's gap. We have no test on such crystals, and in our tests on nine compounds of Pd, Pt or Ir without moments, none an oxide, fluoride or chloride, HSE06 missed the measured gap by 0.3 eV on average, either way."], "caution": "The crystal's structure or ground state is in some doubt; see the notes after the results.", "values": {"refractive_index_at_long_wavelengths": 2.27, "electronic_permittivity": 5.19, "refractive_index_at_589_nm": 2.48, "refractive_index_at_589_nm_by_polarisation": {"along a": 2.27, "along b": 2.22, "along c": 2.95}, "birefringence_at_long_wavelengths": 0.397, "birefringence_at_589_nm": 0.73, "abbe_number": null, "onset_of_direct_absorption_at_1_per_μm_eV": 1.89, "onset_above_band_gap_eV": 0.0, "onset_of_direct_absorption_at_10_per_μm_eV": 3.79, "direct_absorption_at_589_nm_per_μm": 5.0, "efficiency_of_an_ideal_solar_cell_0.5_μm_thick_by_direct_absorption_percent": 24.8}, "structure": {"cell": {"a": 5.78, "b": 9.085, "c": 5.567}, "sites": [["Ba", "4c", 0, 0.345, 0.25], ["Pt", "4a", 0, 0, 0], ["O", "8g", 0.2272, 0.0816, 0.25]], "relaxed_in": "r²SCAN", "starting_structure": "a calculated one from the Alexandria database"}, "ground_state": {"method": "r²SCAN", "program": "dft", "energy_above_hull_meV_per_atom": 75, "magnetic_order": "none"}, "notes_on_the_results": {"notes": ["Every transition is moved up by 0.80 eV, which makes the least direct gap 1.89 eV, as in HSE06. That is also its band gap.", "The transition across r²SCAN's least direct gap, at Γ, is allowed: its Kane energy 2|p|²/m is 1.36 eV, as a mean over polarisations (0.00 along a, 0.00 along b and 4.1 along c).", "Some polarisation reaches 1 per μm at 1.89 eV, and at 2.83 eV all of them do, a spread of 0.94 eV. By axis, it is first reached at 2.83 eV along a, 2.48 eV along b and 1.89 eV along c.", "Up to 9 eV, the mean ε₂, smoothed by 0.1 eV, has peaks of 1.6 at 2.4 eV, 3.2 at 4.7 eV, 5.3 at 5.9 eV and 6.7 at 7.1 eV.", "Light of 589 nm lies above the direct gap, so the index there is the real part of a complex one, which we haven't tested and which can change fast with the wavelength. The mean index doesn't rise from 656 nm to 486, where it is 2.59 and 2.34, so it has no Abbe number.", "The mean indices, the absorption, its onsets and the efficiency are from n and k averaged over the three principal polarisations, whose permittivities are the eigenvalues of the complex tensor. The electronic permittivity is the mean of those eigenvalues in the static limit, and so needn't be the mean index squared. At 589 nm the three polarisations have indices of 2.22, 2.27 and 2.95, and coefficients 4πk/λ of 0.09, 0.04 and 15 per μm. Where the polarisations differ much, a real film or powder can be far from their mean, depending on its grains' size and orientation.", "Sunlight (AM1.5G) offers 17.2 mA/cm² above the band gap of 1.89 eV, of which a film 500 nm thick on a mirror, with no reflection at its front, absorbs 16.9. With only the radiative loss of a perfect absorber with that gap, a film's efficiency would be 24.8%.", "The remaining notes are on the crystal's structure and ground state.", "Another structure of this formula, one from our own calculations in space group Cmcm too but with its atoms arranged differently, lies 29 meV per atom below the crystal.", "In our tests on compounds of Rh, Ir, Pd, Pt or Au with oxygen or a halogen, so narrow a gap in r²SCAN was typically 45 to 65% narrower than HSE06's, which may itself be too wide."]}, "run_times": {"this_property": ["HSE06 single point with band energies (8 atoms, 5×5×5 k-mesh, bands at 7 k-points): 16 s on 16 vCPUs (AMD EPYC).", "r²SCAN single point with independent-particle optics (8 atoms, 135 k-points, 90 bands, k·p interpolation between the k-points): 38 s on 4 vCPUs (AMD EPYC).", "r²SCAN single point with independent-particle optics (8 atoms, 135 k-points, 1 k-point for the optics, 32 empty bands): 12 s on 4 vCPUs (AMD EPYC).", "Together these used 7.6 vCPU-minutes."]}}